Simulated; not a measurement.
{"formula": "RbBiGeO4", "space_group": "P2_1/m", "property": "Bader charges", "method": {"name": "r²SCAN, with Bader's analysis of the density", "program": "our DFT code", "known_error": "In our tests on over 100 crystals, our DFT code's and VASP's mean charges of an element differed by 0.01 e in the median, and by about 0.3 e at most, in perchlorates, where our DFT code's match a calculation with all the electrons."}, "notes": ["A Bader charge is not an oxidation state: in a salt it's usually smaller, and in an alloy it also counts how the atoms share the space.", "Our own script averages the atoms' charges, and gives any maximum of the density on a bond between two like atoms of a non-metal or metalloid to those atoms.", "The values leave out spin–orbit coupling.", "The remaining notes are on the crystal's structure and ground state.", "With spin–orbit coupling a gap in r²SCAN is usually too narrow, so it needn't be nearer the real one than the gap without."], "structure": {"cell": {"a": 6.303, "b": 5.892, "c": 7.606, "beta": 110.43}, "sites": [["Rb", "2e", 0.1987, 0.25, 0.4569], ["Bi", "2e", 0.2769, 0.25, 0.9864], ["Ge", "2e", 0.7652, 0.25, 0.8238], ["O", "2e", 0.9288, 0.25, 0.683], ["O", "2e", 0.9726, 0.25, 0.0555], ["O", "4f", 0.4132, 0.5119, 0.1974]], "relaxed_in": "r²SCAN", "starting_structure": "a calculated one from the Alexandria database"}, "values": {"mean_charges_e": {"Rb": 0.88, "Bi": 1.91, "Ge": 2.38, "O": -1.29}, "mean_basin_volumes_Å3": {"Rb": 27.4, "Bi": 21.5, "Ge": 8.1, "O": 17.7}}, "ground_state": {"method": "r²SCAN", "program": "our DFT code", "energy_above_hull_meV_per_atom": 25, "magnetic_order": "none"}, "notes_on_the_results": {"notes": ["The basins leave out 3% of the cell, where the density is under 0.001 electrons per bohr³.", "The remaining notes are on the crystal's structure and ground state.", "Without spin–orbit coupling, a wide gap in r²SCAN of an oxide of Bi is typically within about 10% of the measured edge of absorption."]}, "run_times": {"this_property": ["Our DFT code, r²SCAN single point with Bader charges (14 atoms, 160 k-points): 13 s on 16 vCPUs (Intel Xeon)."]}}